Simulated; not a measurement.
{"series": "Guests put into the same voids of amorphous Cu₅₀Zr₅₀, in which only the guest changes", "guest": "Rh", "host": "amorphous Cu₅₀Zr₅₀", "what": "One extra Rh atom, put in turn into each cell's roomiest void and the roomiest that lies 4.5 Å or more from that, and the lowest way that was found out of the place in which it comes to rest. That can be the site of a host atom, which it has pushed away. These are single hops, often uphill or with neighbours moving too, and not a path across the film.", "method": "Plane-wave PAW DFT in our DFT code, in neutral cells at the host's own lattice, with a Gaussian smearing of 0.1 eV and no vibrational terms. r²SCAN relaxed the atoms to about 0.025 eV/Å, and ran climbing-image elastic bands to 0.06, at the one k-point (¼, ¼, ¼) and without the program's default test that a top has only one unstable direction. Its energies are single points with a search for lower electronic states, on a shifted 2×2×2 mesh, with a smooth cutoff centred on 510 eV, and are extrapolated to no smearing. PBEsol and RPBE have the same structures, scaled to the host's volume in that functional, with no relaxation or search of their own, so a very low barrier can come out negative. They start from r²SCAN's state, or for a foreign guest from V to Ni afresh, with a moment on it.", "search": "The learned potential PET-MAD-S 1.6 let the guest fall, up to six times, to any lower state that it found within 2 Å or behind a barrier under 0.3 eV. It then pulled it in up to 16 directions until it rested in a well 2 Å or more away, and relaxed up to six of those paths. r²SCAN ran up to four of the lowest. From r²SCAN's start, another learned potential then made bands to up to 32 points around the guest, and r²SCAN ran up to three of the lowest. Where r²SCAN met a lower start, both searches proposed again from there, for up to six rounds in all. r²SCAN's lowest band from the last start that moves the guest 1.8 Å or more is given, with any that ends in a well preferred.", "definitions": "The solution energy is the cell's with the guest, less the host's and that of an atom of the guest's element. Where the host relaxed to a lower state once the guest was taken out, that state is the reference (host_settled_by_eV). The barrier is the path's top over its start, and the top over the element is the sum of those two. Any settling of the glass along the path counts in its top and end. An element's reference is its crystal, relaxed in each functional: face-centred cubic Rh. A rate is (kT/h) exp(−barrier/kT), with that prefactor assumed, for a guest that is already at the start. It ignores the hop back, and so is no rate of diffusion. Neighbours lie within 0.45 Å of the sum of the two covalent radii. Charges and volumes are Bader's, and are null where the program warned of unstable basins at or beside the guest, and for Be, whose charges proved erratic. Moments are Hirshfeld's, and in a host that is otherwise no magnet a small one on the cell alone may be an artefact. atoms_near lists those within 3.6 Å of the guest, by their x, y and z from it in Å. band is at the one k-point, and gives each image's distance of the guest from its start in Å, and its energy in eV. Of the other bands, an unfinished one was usually stopped as too high, so its top is no saddle, and one to no well ends under 0.05 eV below its top. band's_warnings are the program's own codes. estimated_change_at_a_relaxed_volume_eV comes from the pressures and the bulk modulus, and isn't included in any value.", "lab_check": "This missed its check. In 16 scored cases in glasses of metals alone, the main method's mean barrier was on average 48% from the measured activation energy of diffusion (Hahn et al., 1987; Dörner and Mehrer, 1991; Sharma et al., 1994; Faupel et al., 2003; Rigoni et al., 2024), and too low in all, where our mark was 20%. So these single hops' barriers and rates shouldn't be taken for those of long-range diffusion. Changes between guests in one glass were off by a mean of 0.18 eV, or 65% of their measured size, and 8 of the 8 over 0.3 eV had the right sign. Ag's mean barrier in CuZr was 32% over a doubtful measurement that we had set aside beforehand. No solution energy was checked.", "known_errors": "Sites differ, so in nitrides and carbides a case's mean solution energy has a standard error of about 0.24 eV (34% of its typical size), and its mean barrier one of 0.23 eV (18%). In other hosts those are 0.16 eV (26%) and 0.18 eV (16%). A missed path leaves a barrier too high, and a missed site leaves a solution energy too high and usually its barrier too low. A settling of the glass that no run exposed counts as binding, and leaves a solution energy too low. The later rounds of the search lowered the first round's top by over 0.1 eV in 161 of 791 voids. In 5% of hops the motion across the top is chiefly the host's, so the barrier of the guest's own step may differ. In 15 cases, a search twice as hard from another seed moved 90 solution energies by a mean of 0.24 eV (31% of their mean size): 22 down and 14 up by over 0.1 eV, and at worst by 2.0. It moved 88 barriers by a mean of 0.29 eV (22% of their mean size): 22 down and 24 up by over 0.1 eV, and at worst by 2.5. It moved those 15 cases' mean barriers by a mean of 0.16 eV (12% of their mean size). Going from the one k-point to the mesh moved 1309 barriers of voids and vacancies by a mean of 0.05 eV (5% of their mean size), and a 3×3×3 mesh then moved 16 voids' barriers by a mean of 0.02 eV (1% of their mean size). VASP's r²SCAN, on the same structures, differed from 23 barriers by a mean of 0.005 eV (0.5% of their mean size). The test of a top's order left 13 voids' barriers unchanged, 12 of them in metallic glasses. Three more, in trial cells of nitrides, gave no comparison, as the repeat found a lower start. No larger cell was tried.", "the_host": {"cells": "3 periodic cells with no surface, chosen from four or five for a low energy and no strong Bragg peak, though so small a cell can be partly ordered or demixed. Learned potentials quenched them from the melt (NEP89, under 1 GPa, at about 1 and 6 K/ps). The learned PET-MAD-S 1.6 annealed each briefly and kept whichever of 530 or more local disturbances, swaps of unlike atoms among them, lowered it, and r²SCAN relaxed it to about zero stress. Such a glass can still settle further, and a deposited film can be more porous, less pure or crystalline.", "atoms_in_a_cell": {"Cu": 50, "Zr": 50}, "in_r²SCAN_without_spin": {"density_g_cm3": 7.39, "one_cell's_rough_bulk_modulus_GPa": 120, "states_at_the_Fermi_level_per_eV_and_atom": 0.82}}, "over_the_voids": {"solution_energy_eV": {"count": 6, "mean": {"r²SCAN": -1.19, "PBEsol": -1.04, "RPBE": -1.09}, "r²SCAN's_range": [-1.56, -0.87], "r²SCAN's_standard_error": 0.12, "methods'_agreement_beyond_0.05_eV": {"on_each_member's_sign": {"agree": 6, "disagree": 0}, "on_each_pair's_order": {"agree": 11, "disagree": 1, "too_close_to_tell": 3}}}, "barrier_eV": {"count": 6, "mean": {"r²SCAN": 0.79, "PBEsol": 0.8, "RPBE": 0.71}, "r²SCAN's_range": [0.46], "r²SCAN's_standard_error": 0.11, "methods'_agreement_beyond_0.05_eV": {"on_each_member's_sign": {"agree": 6, "disagree": 0}, "on_each_pair's_order": {"agree": 11, "disagree": 0, "too_close_to_tell": 4}}}, "top_over_the_element_eV": {"count": 6, "mean": {"r²SCAN": -0.4, "PBEsol": -0.24, "RPBE": -0.38}, "r²SCAN's_range": [-0.59], "r²SCAN's_standard_error": 0.12, "methods'_agreement_beyond_0.05_eV": {"on_each_member's_sign": {"agree": 6, "disagree": 0}, "on_each_pair's_order": {"agree": 11, "disagree": 2, "too_close_to_tell": 2}}}}, "voids": [{"cell": 1, "doubts": ["Some of these results are doubtful; see the notes after them."], "solution_energy_eV": {"r²SCAN": -1.36, "PBEsol": -1.17, "RPBE": -1.31}, "barrier_eV": {"r²SCAN": 0.79, "PBEsol": 0.58, "RPBE": 0.72}, "top_over_the_element_eV": {"r²SCAN": -0.57, "PBEsol": -0.59, "RPBE": -0.59}, "end_over_start_eV": {"r²SCAN": 0.74, "PBEsol": 0.55, "RPBE": 0.63}, "log10_of_the_hop's_rate_per_s": {"100 °C": {"r²SCAN": 2.3, "PBEsol": 5.0, "RPBE": 3.2, "spread": 2.7}, "400 °C": {"r²SCAN": 7.3, "PBEsol": 8.8, "RPBE": 7.8, "spread": 1.5}}, "in_r²SCAN": {"start's_distance_from_the_void_Å": 0.2, "at_the_start": {"neighbours": {"Cu": {"count": 1, "shortest_Å": 2.93, "mean_Å": 2.93}, "Zr": {"count": 8, "shortest_Å": 2.51, "mean_Å": 2.78}}, "charge_e": -2.27, "volume_Å³": 25.1, "moment_μB": 0.0, "cell's_moment_μB": 0.8, "atoms_near": "Zr -1.30 1.96 -0.88; Zr 0.20 -2.09 -1.53; Zr 2.35 -0.82 0.77; Zr -0.03 0.29 2.63; Zr -2.55 -0.90 0.19; Zr 1.58 0.75 -2.12; Cu -1.25 -0.10 -2.65; Zr 1.68 2.30 1.07; Zr -0.50 -2.78 1.78"}, "host_atoms_displaced_over_1_Å_at_the_start": {}, "rise_in_the_cell's_pressure_on_insertion_GPa": 1.22, "estimated_change_at_a_relaxed_volume_eV": {"solution_energy": -0.07, "barrier": 0.03}, "at_the_top": {"neighbours": {"Cu": {"count": 6, "shortest_Å": 2.47, "mean_Å": 2.77}, "Zr": {"count": 6, "shortest_Å": 2.52, "mean_Å": 2.9}}, "charge_e": -1.36, "volume_Å³": 20.7, "moment_μB": 0.0, "cell's_moment_μB": 1.8, "atoms_near": "Cu 1.83 -1.66 0.12; Zr -1.78 -0.11 1.78; Cu 0.15 -1.95 -1.65; Zr -0.60 0.86 -2.34; Cu 0.70 1.08 2.24; Zr 1.36 2.35 -0.21; Cu -0.73 -2.64 0.64; Zr -2.49 -1.33 -0.95; Cu 0.61 -1.47 2.57; Cu 2.79 0.16 1.50; Zr 2.50 0.28 -1.95; Zr -2.92 1.79 -0.38"}, "moving_most_across_the_top": "Zr, 2.5 Å from the guest", "at_the_end": {"neighbours": {"Cu": {"count": 5, "shortest_Å": 2.49, "mean_Å": 2.7}, "Zr": {"count": 6, "shortest_Å": 2.58, "mean_Å": 2.93}}, "charge_e": -1.36, "volume_Å³": 21.1, "moment_μB": 0.0}, "jump_Å": 2.81, "neighbours_left_behind": 5, "other_atoms_that_moved_over_1_Å": ["Zr 1.2"], "band": [[0.0, 0.0], [0.3, 0.12], [0.7, 0.47], [1.3, 0.74], [1.7, 0.69], [1.9, 0.69], [2.2, 0.75], [2.7, 0.83], [2.9, 0.87], [2.8, 0.77], [2.8, 0.72]], "other_bands'_tops_eV": ["0.87", "1.05", "1.05", "1.00 (unfinished)", "1.00 (unfinished)"], "moved_with_spin": false, "rise_in_the_cell's_pressure_from_start_to_top_GPa": -0.27}, "notes_on_the_results": {"doubts": ["The motion across the top is chiefly that of other atoms, so the barrier of the hopping atom's own step may differ."]}}, {"cell": 1, "took_the_site_of_a_host_atom": "Zr", "barrier_eV": {"PBEsol": 1.24, "RPBE": 1.03}, "end_over_start_eV": {"PBEsol": 0.99, "RPBE": 0.81}, "log10_of_the_hop's_rate_per_s": {"100 °C": {"r²SCAN": -1.9, "PBEsol": -3.9, "RPBE": -1.0, "spread": 2.9}, "400 °C": {"r²SCAN": 4.9, "PBEsol": 3.9, "RPBE": 5.4, "spread": 1.5}}, "in_r²SCAN": {"start's_distance_from_the_void_Å": 2.0, "at_the_start": {"neighbours": {"Cu": {"count": 6, "shortest_Å": 2.64, "mean_Å": 2.81}, "Zr": {"count": 7, "shortest_Å": 2.68, "mean_Å": 3.06}}, "charge_e": -1.25, "volume_Å³": 21.9, "moment_μB": 0.0, "atoms_near": "Cu -1.00 -1.85 -1.59; Zr -0.64 -0.13 2.60; Cu -1.30 2.05 -1.21; Cu -2.22 1.22 0.99; Zr 2.72 0.26 -0.24; Zr -0.20 -2.70 0.77; Cu 1.90 -1.41 1.56; Cu 1.31 1.93 -1.72; Cu -2.59 -1.47 0.74; Zr 0.02 3.02 0.69; Zr -0.35 0.38 -3.08; Zr -3.10 -0.01 -1.55; Zr 2.05 -2.37 -1.56"}, "host_atoms_displaced_over_1_Å_at_the_start": {"Cu": 1, "Zr": 1}, "rise_in_the_cell's_pressure_on_insertion_GPa": 0.84, "estimated_change_at_a_relaxed_volume_eV": {"solution_energy": -0.03, "barrier": -0.06}, "at_the_top": {"neighbours": {"Cu": {"count": 4, "shortest_Å": 2.45, "mean_Å": 2.77}, "Zr": {"count": 6, "shortest_Å": 2.48, "mean_Å": 2.8}}, "charge_e": -1.47, "volume_Å³": 21.6, "moment_μB": 0.0}, "moving_most_across_the_top": "the guest", "at_the_end": {"neighbours": {"Cu": {"count": 4, "shortest_Å": 2.55, "mean_Å": 2.71}, "Zr": {"count": 6, "shortest_Å": 2.46, "mean_Å": 2.76}}, "charge_e": -1.48, "volume_Å³": 20.7, "moment_μB": 0.0}, "jump_Å": 2.02, "neighbours_left_behind": 7, "other_atoms_that_moved_over_1_Å": ["Cu 2.2"], "band": [[0.0, 0.0], [0.1, 0.09], [0.5, 0.42], [0.9, 0.43], [1.2, 0.69], [1.6, 1.05], [2.0, 0.95]], "other_bands'_tops_eV": ["1.16", "1.16", "1.21", "1.26 (unfinished)", "1.42 (unfinished)"], "moved_with_spin": false}}, {"cell": 2, "solution_energy_eV": {"r²SCAN": -1.44, "PBEsol": -1.31, "RPBE": -1.36}, "barrier_eV": {"r²SCAN": 0.92, "PBEsol": 0.77, "RPBE": 0.7}, "top_over_the_element_eV": {"r²SCAN": -0.52, "PBEsol": -0.54, "RPBE": -0.66}, "end_over_start_eV": {"r²SCAN": 0.6, "PBEsol": 0.34, "RPBE": 0.36}, "log10_of_the_hop's_rate_per_s": {"100 °C": {"r²SCAN": 0.5, "PBEsol": 2.5, "RPBE": 3.5, "spread": 3.0}, "400 °C": {"r²SCAN": 6.3, "PBEsol": 7.4, "RPBE": 7.9, "spread": 1.6}}, "in_r²SCAN": {"start's_distance_from_the_void_Å": 0.4, "at_the_start": {"neighbours": {"Cu": {"count": 4, "shortest_Å": 2.57, "mean_Å": 2.8}, "Zr": {"count": 6, "shortest_Å": 2.52, "mean_Å": 2.73}}, "charge_e": null, "moment_μB": 0.0, "cell's_moment_μB": 1.7, "atoms_near": "Zr -0.72 0.90 2.24; Cu -0.05 -1.70 1.93; Cu -0.65 -1.12 -2.24; Zr 2.13 -1.30 -0.72; Zr 0.84 1.26 -2.25; Zr -2.20 1.51 -0.91; Zr 2.14 1.75 0.76; Zr -2.32 -1.71 -0.10; Cu -0.16 2.95 0.10; Cu -0.01 -3.05 -0.48"}, "host_atoms_displaced_over_1_Å_at_the_start": {}, "rise_in_the_cell's_pressure_on_insertion_GPa": 0.83, "estimated_change_at_a_relaxed_volume_eV": {"solution_energy": -0.03, "barrier": 0.01}, "at_the_top": {"neighbours": {"Cu": {"count": 2, "shortest_Å": 2.5, "mean_Å": 2.63}, "Zr": {"count": 7, "shortest_Å": 2.51, "mean_Å": 2.87}}, "charge_e": null, "moment_μB": 0.0, "cell's_moment_μB": 1.5, "atoms_near": "Cu -0.42 -0.43 -2.43; Zr -1.98 -1.43 0.56; Zr 2.30 -0.80 0.63; Zr 0.97 1.94 -1.41; Cu 0.21 -1.18 2.50; Zr -0.49 1.31 2.45; Zr -1.99 2.08 -0.23; Zr 0.61 -2.73 -1.46; Cu 0.28 -3.11 1.05; Cu -2.99 -0.65 -1.75; Zr 2.24 2.35 1.55"}, "moving_most_across_the_top": "the guest", "at_the_end": {"neighbours": {"Cu": {"count": 2, "shortest_Å": 2.53, "mean_Å": 2.61}, "Zr": {"count": 8, "shortest_Å": 2.52, "mean_Å": 2.95}}, "charge_e": -1.79, "volume_Å³": 23.6, "moment_μB": 0.0, "cell's_moment_μB": 0.1}, "jump_Å": 2.11, "neighbours_left_behind": 4, "other_atoms_that_moved_over_1_Å": ["Cu 2.2", "Cu 2.1", "Zr 1.1"], "band": [[0.0, 0.0], [0.1, 0.17], [0.2, 0.29], [0.4, 0.59], [1.0, 1.02], [1.6, 0.86], [2.1, 0.68]], "other_bands'_tops_eV": ["1.25", "1.39", "1.44 (unfinished)", "1.55 (unfinished)", "1.89 (unfinished)"], "moved_with_spin": false, "rise_in_the_cell's_pressure_from_start_to_top_GPa": -0.07}}, {"cell": 2, "doubts": ["Some of these results are doubtful; see the notes after them."], "solution_energy_eV": {"r²SCAN": -0.87, "PBEsol": -0.72, "RPBE": -0.81}, "barrier_eV": {"r²SCAN": 0.46, "PBEsol": 0.55, "RPBE": 0.46}, "top_over_the_element_eV": {"r²SCAN": -0.41, "PBEsol": -0.17, "RPBE": -0.35}, "end_over_start_eV": {"r²SCAN": -0.21, "PBEsol": -0.06, "RPBE": -0.11}, "log10_of_the_hop's_rate_per_s": {"100 °C": {"r²SCAN": 6.7, "PBEsol": 5.5, "RPBE": 6.6, "spread": 1.2}, "400 °C": {"r²SCAN": 9.7, "PBEsol": 9.0, "RPBE": 9.7, "spread": 0.7}}, "in_r²SCAN": {"start's_distance_from_the_void_Å": 0.7, "at_the_start": {"neighbours": {"Cu": {"count": 5, "shortest_Å": 2.49, "mean_Å": 2.63}, "Zr": {"count": 5, "shortest_Å": 2.5, "mean_Å": 2.77}}, "charge_e": -1.26, "volume_Å³": 19.6, "moment_μB": 0.0, "cell's_moment_μB": 1.1, "atoms_near": "Cu -0.03 -0.37 -2.46; Zr 1.47 1.92 -0.65; Cu 0.76 -1.52 1.85; Cu -2.27 0.14 -1.14; Zr -1.94 -0.85 1.54; Zr 0.06 1.67 2.05; Zr 0.65 -2.54 -0.77; Cu -1.82 2.10 0.27; Cu 2.66 -0.63 -0.63; Zr -1.01 2.14 -2.35"}, "host_atoms_displaced_over_1_Å_at_the_start": {}, "rise_in_the_cell's_pressure_on_insertion_GPa": 1.03, "estimated_change_at_a_relaxed_volume_eV": {"solution_energy": -0.05, "barrier": -0.04}, "at_the_top": {"neighbours": {"Cu": {"count": 4, "shortest_Å": 2.35, "mean_Å": 2.71}, "Zr": {"count": 7, "shortest_Å": 2.47, "mean_Å": 2.9}}, "charge_e": -1.51, "volume_Å³": 21.4, "moment_μB": 0.0, "cell's_moment_μB": 2.3}, "moving_most_across_the_top": "Cu, 6.4 Å from the guest", "at_the_end": {"neighbours": {"Cu": {"count": 4, "shortest_Å": 2.43, "mean_Å": 2.73}, "Zr": {"count": 7, "shortest_Å": 2.48, "mean_Å": 2.9}}, "charge_e": null, "moment_μB": 0.0, "cell's_moment_μB": 1.4}, "jump_Å": 2.6, "neighbours_left_behind": 5, "other_atoms_that_moved_over_1_Å": ["Cu 2.2", "Cu 1.9", "Zr 1.2", "Zr 1.2"], "band": [[0.0, 0.0], [0.3, 0.28], [1.0, 0.43], [1.4, 0.36], [1.6, 0.35], [2.1, 0.47], [2.4, 0.44], [2.6, 0.54], [2.6, 0.33], [2.6, 0.01], [2.6, -0.15]], "other_bands'_tops_eV": ["0.62", "0.62", "1.12", "0.91 (unfinished)", "0.94 (unfinished)"], "moved_with_spin": false, "rise_in_the_cell's_pressure_from_start_to_top_GPa": 0.34}, "notes_on_the_results": {"doubts": ["The motion across the top is chiefly that of other atoms, so the barrier of the hopping atom's own step may differ."]}}, {"cell": 3, "solution_energy_eV": {"r²SCAN": -0.97, "PBEsol": -0.69, "RPBE": -0.76}, "barrier_eV": {"r²SCAN": 0.5, "PBEsol": 0.56, "RPBE": 0.42}, "top_over_the_element_eV": {"r²SCAN": -0.47, "PBEsol": -0.13, "RPBE": -0.34}, "end_over_start_eV": {"r²SCAN": 0.29, "PBEsol": 0.33, "RPBE": 0.26}, "log10_of_the_hop's_rate_per_s": {"100 °C": {"r²SCAN": 6.1, "PBEsol": 5.3, "RPBE": 7.2, "spread": 1.9}, "400 °C": {"r²SCAN": 9.4, "PBEsol": 8.9, "RPBE": 10.0, "spread": 1.1}}, "in_r²SCAN": {"start's_distance_from_the_void_Å": 1.0, "at_the_start": {"neighbours": {"Cu": {"count": 6, "shortest_Å": 2.46, "mean_Å": 2.83}, "Zr": {"count": 6, "shortest_Å": 2.53, "mean_Å": 2.8}}, "charge_e": null, "moment_μB": 0.0, "cell's_moment_μB": 2.0, "atoms_near": "Cu -1.08 -0.41 2.18; Zr 1.81 1.59 -0.77; Cu -0.81 1.80 -1.77; Zr -0.91 -2.37 -0.96; Zr -2.50 1.09 0.35; Zr 2.16 -1.78 -0.03; Cu -1.93 -0.31 -2.09; Cu 1.40 -0.90 2.40; Zr 0.93 -0.61 -2.71; Cu -0.25 -2.59 1.50; Cu -0.41 3.03 0.41; Zr 1.27 1.77 2.20; Cu -2.89 -1.61 1.32"}, "host_atoms_displaced_over_1_Å_at_the_start": {"Cu": 1}, "rise_in_the_cell's_pressure_on_insertion_GPa": 1.19, "estimated_change_at_a_relaxed_volume_eV": {"solution_energy": -0.06, "barrier": -0.02}, "at_the_top": {"neighbours": {"Cu": {"count": 2, "shortest_Å": 2.58, "mean_Å": 2.59}, "Zr": {"count": 6, "shortest_Å": 2.5, "mean_Å": 2.74}}, "charge_e": -1.74, "volume_Å³": 23.2, "moment_μB": 0.0, "cell's_moment_μB": 1.2, "atoms_near": "Zr -0.15 2.46 -0.45; Cu 0.18 -0.23 2.56; Zr 1.51 -2.10 0.00; Cu -1.96 0.74 1.53; Zr -0.91 0.24 -2.52; Zr 2.25 0.59 -1.49; Zr -2.38 -1.40 -0.42; Zr 2.43 1.10 1.56; Cu -1.75 -1.70 2.10"}, "moving_most_across_the_top": "the guest", "at_the_end": {"neighbours": {"Cu": {"count": 3, "shortest_Å": 2.59, "mean_Å": 2.87}, "Zr": {"count": 9, "shortest_Å": 2.56, "mean_Å": 3.05}}, "charge_e": -1.63, "volume_Å³": 23.3, "moment_μB": 0.0, "cell's_moment_μB": 3.3}, "jump_Å": 2.38, "neighbours_left_behind": 5, "other_atoms_that_moved_over_1_Å": ["Zr 2.2", "Cu 1.3", "Zr 1.1"], "band": [[0.0, 0.0], [0.3, 0.14], [0.6, 0.2], [1.0, 0.19], [1.2, 0.26], [1.4, 0.37], [1.7, 0.55], [1.9], [2.2, 0.52], [2.4, 0.44]], "other_bands'_tops_eV": ["0.62", "0.79", "0.90 (unfinished)", "0.95 (unfinished)", "1.13 (unfinished)"], "moved_with_spin": false, "rise_in_the_cell's_pressure_from_start_to_top_GPa": 0.2}}, {"cell": 3, "solution_energy_eV": {"r²SCAN": -1.56, "PBEsol": -1.45, "RPBE": -1.47}, "barrier_eV": {"r²SCAN": 0.98, "PBEsol": 1.07, "RPBE": 0.94}, "top_over_the_element_eV": {"r²SCAN": -0.59, "PBEsol": -0.38, "RPBE": -0.53}, "end_over_start_eV": {"r²SCAN": 0.7, "PBEsol": 0.85, "RPBE": 0.73}, "log10_of_the_hop's_rate_per_s": {"100 °C": {"r²SCAN": -0.3, "PBEsol": -1.6, "RPBE": 0.2, "spread": 1.8}, "400 °C": {"r²SCAN": 5.8, "PBEsol": 5.1, "RPBE": 6.1, "spread": 1.0}}, "in_r²SCAN": {"start's_distance_from_the_void_Å": 0.6, "at_the_start": {"neighbours": {"Cu": {"count": 3, "shortest_Å": 2.64, "mean_Å": 2.8}, "Zr": {"count": 8, "shortest_Å": 2.54, "mean_Å": 2.91}}, "charge_e": -1.84, "volume_Å³": 22.8, "moment_μB": 0.0, "cell's_moment_μB": 1.4, "atoms_near": "Zr 0.56 0.81 -2.34; Zr 0.85 1.00 2.22; Zr 1.00 -2.17 1.04; Zr -2.32 0.88 0.90; Cu 0.58 -1.89 -1.75; Cu -0.79 2.51 -0.75; Zr -1.94 -2.12 -0.27; Cu -2.22 0.79 -1.87; Zr 3.00 -0.13 -0.38; Zr 1.81 2.96 -0.18; Zr -1.41 -1.51 2.84"}, "host_atoms_displaced_over_1_Å_at_the_start": {}, "rise_in_the_cell's_pressure_on_insertion_GPa": 0.96, "estimated_change_at_a_relaxed_volume_eV": {"solution_energy": -0.04, "barrier": -0.02}, "at_the_top": {"neighbours": {"Cu": {"count": 2, "shortest_Å": 2.64, "mean_Å": 2.84}, "Zr": {"count": 7, "shortest_Å": 2.54, "mean_Å": 2.85}}, "charge_e": -1.78, "volume_Å³": 24.2, "moment_μB": 0.0, "cell's_moment_μB": 2.0, "atoms_near": "Zr 0.20 0.24 2.52; Zr 0.31 -1.15 -2.26; Zr -0.53 2.53 0.32; Cu -1.15 -2.06 1.20; Zr 2.60 -0.52 0.37; Zr -2.63 0.18 1.27; Cu 0.81 -2.93 0.00; Zr -2.46 0.83 -2.02; Zr 1.92 1.88 -1.95; Cu -2.98 -1.51 -1.00"}, "moving_most_across_the_top": "the guest", "at_the_end": {"neighbours": {"Cu": {"count": 3, "shortest_Å": 2.5, "mean_Å": 2.63}, "Zr": {"count": 7, "shortest_Å": 2.49, "mean_Å": 2.85}}, "charge_e": null, "moment_μB": 0.0, "cell's_moment_μB": 1.1}, "jump_Å": 3.5, "neighbours_left_behind": 7, "other_atoms_that_moved_over_1_Å": ["Zr 1.7"], "band": [[0.0, 0.0], [0.5, 0.27], [1.1, 0.54], [1.3, 0.77], [1.5, 0.93], [1.6, 0.87], [1.9, 1.0], [2.4], [2.9, 0.98], [3.4, 0.88], [3.5, 0.82]], "other_bands'_tops_eV": ["1.29", "1.33", "1.34", "1.37", "1.32 (unfinished)"], "moved_with_spin": false, "rise_in_the_cell's_pressure_from_start_to_top_GPa": 0.22}}], "run_times": ["a search for paths on the learned potential PET-MAD-S 1.6 (101 atoms): 2,816 s on 16 vCPUs (Intel Xeon).", "r²SCAN relaxations and elastic bands in our DFT code, for a guest in a void, 6 runs (101 atoms): 1,760 to 3,561 s each on 16 vCPUs (AMD EPYC, Intel Xeon).", "searches for saddles and their ends with a learned potential, and not DFT, 6 runs (101 atoms): 78 to 265 s each on one shared H100.", "r²SCAN relaxations and elastic bands in our DFT code, for a guest in a void, 6 runs (101 atoms): 80 to 118 s each on one H200.", "searches for lower electronic states, and single points in r²SCAN, PBEsol and RPBE, in our DFT code, 8 runs (100 to 101 atoms): 63 to 362 s each on one H200.", "r²SCAN relaxation of an element's crystal in our DFT code (1 atoms): 9 s on 8 vCPUs (AMD EPYC).", "PBEsol relaxation of an element's crystal in our DFT code (1 atoms): 7 s on 8 vCPUs (AMD EPYC).", "RPBE relaxation of an element's crystal in our DFT code (1 atoms): 9 s on 8 vCPUs (AMD EPYC).", "searches for lower electronic states, and single points in r²SCAN, PBEsol and RPBE, in our DFT code (100 atoms): 48 s on one H100."]}